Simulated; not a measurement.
{"formula": "InAlSnF6", "space_group": "Cm", "property": "large polarons", "method": {"name": "r²SCAN+rVV10, by Fröhlich's model and Feynman's solution of it, from the band masses, the Born charges and the vibrations at Γ, with the response to a field in r²SCAN", "program": "dft", "known_error": "In our tests on six simple semiconductors and halides, the electrons' coupling lay within 20% of the value that follows from measurements in five (listed by Devreese, arXiv:cond-mat/0004497) and was half of it in CuCl (whose measured phonon we took from memory), and holes, edges of d or f bands and compounds of Pb, Bi or Po weren't tested."}, "notes": ["Spin–orbit coupling is left out. Where an edge is made of the levels of In or Sn, other than s levels, it can change that carrier's mass severalfold, and the other values change with the mass.", "Masses are in electron masses, at the polar phonons' energy from each band edge, and α is the Fröhlich coupling. The model leaves out short-range forces, which can trap a carrier whatever its α.", "Here k is in the reciprocal vectors of the cell that is given.", "The remaining notes are on the crystal's structure and ground state.", "The gap of a halide in r²SCAN+rVV10 is typically 25 to 35% too narrow, by our tests."], "structure": {"cell": {"a": 9.117, "b": 6.019, "c": 4.92, "beta": 90.42}, "sites": [["In", "2a", 0, 0, 0], ["Al", "2a", 0.3351, 0, 0.4335], ["Sn", "2a", 0.6603, 0, 0.5322], ["F", "2a", 0.2013, 0, 0.6907], ["F", "2a", 0.4958, 0, 0.2008], ["F", "4b", 0.2395, 0.2162, 0.2507], ["F", "4b", 0.4477, 0.2078, 0.6101]], "relaxed_in": "r²SCAN+rVV10", "starting_structure": "a calculated one from the Alexandria database"}, "values": {"electron_frohlich_coupling": 5.98, "electron_polaron_binding_meV": null, "electron_polaron_mass_m_e": null, "hole_frohlich_coupling": null, "hole_polaron_binding_meV": null, "hole_polaron_mass_m_e": null, "mean_longitudinal_polar_phonon_meV": 36}, "ground_state": {"method": "r²SCAN+rVV10", "program": "dft", "energy_above_hull_meV_per_atom": 93, "magnetic_order": "none"}, "notes_on_the_results": {"notes": ["ε∞ is 3.08 and ε₀ is 18.0, and 1/ε∞ − 1/ε₀, as a mean over directions, is 0.267. The longitudinal polar modes that screen most lie between 17 and 81 meV. One mean stands for them only roughly.", "Electrons, at the zone-boundary point k = (1, 0, −0.5): the conductivity mass is 1.2, and α uses ⟨√m⟩² = 1.2. Summed over the polar modes, α is 5.98, and with a mean phonon of 37 meV the length √(ħ/2mω) is 9.2 Å. The polaron is bound by 245 meV, and its mass is 9.5. The polaron's binding and mass count as no value, since so strongly coupled a carrier may well trap itself and hop, which a large polaron's model doesn't describe.", "Holes, at a point near k = (0.01, 0.55, −0.03): the conductivity mass is 2.6, and α uses ⟨√m⟩² = 3.0. Summed over the polar modes, α is 9.46, and with a mean phonon of 36 meV the length √(ħ/2mω) is 6.0 Å. The polaron is bound by 441 meV, and its mass is 540. With the band's anisotropy, the coupling is taken to add to the polaron's mass as α = 11.31 would in a round band. By direction and band, the masses run from about 1.4 to 11 or more, so one mass stands for them only roughly. The polaron's binding and mass are unsure, since so strongly coupled a carrier may well trap itself and hop, which a large polaron's model doesn't describe. None of these numbers for the holes counts as a value, since in r²SCAN+rVV10 another valley at the zone-boundary point k = (1, 0, −0.5), or a flat stretch of the band, lies within 0.05 eV of their edge, and the model leaves that out.", "The remaining notes are on the crystal's structure and ground state.", "The crystal's relaxation began in space group P1 with 9 atoms in the primitive cell, and ended within 0.03 Å of the higher symmetry of space group Cm."]}, "run_times": {"this_property": ["r²SCAN+rVV10 finite-difference Γ-point phonons with their ground state (9 atoms, 80 k-points): 57 s on 16 vCPUs (AMD EPYC).", "r²SCAN DFPT permittivity and Born charges with their ground state (9 atoms, 80 k-points, further k-points of its own for the field's response): 12 s on 16 vCPUs (AMD EPYC).", "r²SCAN+rVV10 single point with band energies, 2 runs (9 atoms, 80 k-points): 11 s (bands at 393 k-points) and 12 s (bands at 189 k-points) on 16 vCPUs (Intel Xeon).", "r²SCAN+rVV10 single point with band energies, 5 runs (9 atoms, 80 k-points): from 7 s (bands at 1 k-point) to 23 s (bands at 22 k-points) on 4 vCPUs, summing to 54 s.", "Together these used 28 vCPU-minutes."]}}